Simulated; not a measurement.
{"step": "Al(Me-amd)(CH3)* → Al(CH3)* + Me-amd*", "abbreviations": {"Me-amd": "N,N'-dimethylacetamidinate, C4H9N2"}, "face": "IrAl(110)", "about": "Part of a network of reactions for the thermal atomic layer deposition of IrAl on itself. The slab was cut from the crystal at rev-vdW-DF2's lattice (a = 3.006 Å), and is 6.5 Å thick, with its lowest 50% of atoms held and Al and Ir outermost. In rev-vdW-DF2 it had the lowest surface energy, by only 1 to 3%, of 8 endings of 5 low-index faces that aren't polar, each in its smallest cell, at chemical potentials midway between those of the film's equilibria with its two neighbouring solids. In rev-vdW-DF2's tests of this slab with Cl, CO and an adatom, a finer k-mesh than the energies' moved an energy of adsorption by up to 0.04 eV (2.2%), a wider cell (where the site was the same) by 0.02 eV (1.0%), and more held layers by 0.08 eV (4.1%), where the percentages are of those energies' mean size.", "method": "Plane-wave PAW DFT in our DFT code. rev-vdW-DF2 made the structures and vibrations, from starts that learned potentials proposed, and r²SCAN+rVV10, optB88-vdW and RPBE are single points on those structures. optB88-vdW is close kin to rev-vdW-DF2, so their agreement shows little, and RPBE has no dispersion, so it binds large fragments too weakly. A star marks what is adsorbed. Each fragment is alone in its cell on a clean face, where a film that grows is crowded and rough. Energies are electronic, with no zero-point energy unless they say so. The slab is Al32Ir32, with its lowest 32 atoms held, in a cell of 1.02 nm² by 25 Å, with a dipole correction. Its k-mesh is 2×2 shifted for structures and 3×3 for energies, which are extrapolated from a Gaussian smearing of 0.2 eV. Each energy had a search for lower electronic states. rev-vdW-DF2's also tested for a magnet, and the other methods have spin only where it found one. Wavenumbers are with the slab held still, so by the reduced mass the stretch of a bond to one of its atoms is too low, by up to about half where that atom is much the lighter. Reactants and products are each at their lowest found, and apart, from runs that aren't among those timed here. Atoms count as bonded within 1.22 times the sum of their covalent radii plus 0.1 Å, and hollows of different stacking aren't told apart.", "search": "The learned potential PET-MAD began 32 scans, and refined the lowest, which it also tried at 24 other places. Another learned potential climbed from 32 copies of the lowest tops. DFT tried 1 of the lowest paths, and a lower one may exist. Moves between sites and conformers are taken to be faster than the step. One calculator jumped between all these structures, which is the likely cause of any warning on its trajectory's energy.", "known_errors": ["Against 15 barriers of small molecules on Ru, Rh, Ir and NiAl, derived from measurements (three are those of functionals that match molecular beams, one of them RPBE), the mean absolute error was 0.41 eV (46% of the mean size) in rev-vdW-DF2, 0.50 (55%) in r²SCAN+rVV10, 0.35 (39%) in optB88-vdW and 0.16 (18%) in RPBE. On average rev-vdW-DF2 put the 7 from the gas 0.56 eV (77%) too low, the 5 splittings on the surface 0.29 eV (31%) too low and the 3 recombinations 0.28 eV (22%) too high. In rev-vdW-DF2, 29 differences between them of over 0.2 eV (0.87 on average) were 58% off, and 86% had the right sign. So rev-vdW-DF2 missed our pass mark (0.2 eV and 25%, with differences under 50% off and 85% right in sign). RPBE met it. Trends between faces are barely tested. No measured case had a halogen, a precursor or a large ligand, or was on Mo or a silicide.", "In all 26 whole reactions that were checked against tabulated enthalpies (of metal halides, carbonyls and RuO₄), all four methods put the way from the gaseous precursor to the film too far uphill, by a mean 1.6 to 1.9 eV a molecule (47% to 57% of the mean size). Their spread doesn't show this error, and how it's shared among the steps is unknown.", "A random 162 steps were searched again on PET-MAD alone, about three times as hard and from another seed. In rev-vdW-DF2 its top was over 0.1 eV lower (about 14% of a typical barrier) in 24, and that much higher in 11. Only 10 of the lower ones were converged saddles that lead to the products, and those were at most 0.5 eV lower.", "As a test of the program alone, VASP made r²SCAN+rVV10 single points on the same structures for 1099 steps of smaller fragments without spin. Its barriers differed from our DFT code's by a mean 0.004 eV (0.6% of their mean size), and by at most 0.03."], "outcome": "The top is a saddle that was converged on DFT's forces, with a negative curvature along its mode. DFT relaxations from its two sides gave the structures before and after it. Those could stop at 0.05 eV/Å, so either may be a shelf and no true minimum.", "top_above_the_reactants_eV": {"rev-vdW-DF2": 0.22, "r²SCAN+rVV10": 0.1, "optB88-vdW": 0.36, "RPBE": 0.44, "range": "0.34 eV, 121% of their mean size (0.26 eV without RPBE)"}, "reaction_energy_eV": {"rev-vdW-DF2": -0.04, "r²SCAN+rVV10": -0.21, "optB88-vdW": 0.18, "RPBE": 0.01, "range": "0.39 eV, 355% of their mean size (0.39 eV without RPBE)", "signs": "differ"}, "rates": {"about": "By transition-state theory, at kT/h over the highest in free energy of the top and the two sides, with no tunnelling, diffusion or count of equivalent paths. Where two fragments meet, a constant is per site, and is to be multiplied by both coverages. The adsorbate's atoms vibrate harmonically on a rigid slab, with imaginary modes and those under 50 cm⁻¹ raised to that, which understates the entropy of what is loosely bound.", "°C": [200, 300, 400], "forward": {"rev-vdW-DF2_zero_point_change_to_the_top_eV": 0.01, "rev-vdW-DF2_prefactor_over_the_top_at_300_°C_per_s": "1.9e+11", "log10_rate_constant_per_s": {"rev-vdW-DF2": [8.8, 9.2, 9.5], "r²SCAN+rVV10": [10.1, 10.2, 10.4], "optB88-vdW": [7.3, 7.9, 8.4], "RPBE": [6.5, 7.3, 7.9], "range": [3.6, 2.9, 2.5], "range_without_RPBE": [2.8, 2.3, 2.0]}}, "backward": {"rev-vdW-DF2_zero_point_change_to_the_top_eV": -0.01, "rev-vdW-DF2_prefactor_over_the_top_at_300_°C_per_s": "2.9e+11", "log10_rate_constant_per_s": {"rev-vdW-DF2": [8.7, 9.2, 9.5], "r²SCAN+rVV10": [8.2, 8.8, 9.2], "optB88-vdW": [9.6, 9.9, 10.1], "RPBE": [7.0, 7.8, 8.3], "range": [2.6, 2.1, 1.8], "range_without_RPBE": [1.4, 1.1, 0.9]}}}, "in_rev-vdW-DF2": {"apart": {"Al(Me-amd)(CH3)*": "Al to 1 Al and 1 Ir; N to 1 Al", "Al(CH3)*": "Al to 2 Al and 2 Ir", "Me-amd*": "N to 1 Ir (×2)"}, "along_the_path": {"before": {"eV_against_the_top_on_the_structures_mesh": -0.23, "parting_Al1–N16_Å": 2.06, "bonded": "Al to 2 Al and 2 Ir; N to 1 Ir; N to 1 Al"}, "top": {"eV_against_the_top_on_the_structures_mesh": 0.0, "parting_Al1–N16_Å": 3.04, "bonded": "Al to 2 Al and 2 Ir; N to 1 Ir; N to 1 Al"}, "after": {"eV_against_the_top_on_the_structures_mesh": -0.1, "parting_Al1–N16_Å": 3.44, "bonded": "Al to 2 Al and 2 Ir; N to 1 Ir; N to 1 Al and 1 Ir"}}, "at_the_top": {"bonds_to_the_slab_Å": {"Al1–Ir(s)": [2.44, 2.48], "Al1–Al(s)": [2.83, 2.84], "N10–Ir(s)": [2.12], "N16–Al(s)": [2.04]}, "own_bonds_Å": {"Al1–C2": 1.97, "C6–N10": 1.46, "N10–C11": 1.32, "C11–C12": 1.51, "C11–N16": 1.36, "N16–C17": 1.47}, "bader_charge_e": 0.61, "bader_charges_e": {"Al1": 1.94, "C2": -0.72, "C6": 0.31, "N10": -1.09, "C11": 1.0, "C12": 0.02, "N16": -1.29, "C17": 0.3}, "work_function_eV": {"clean": 5.22, "with_it": 3.82}, "d_band_centre_of_the_bonded_atoms_when_clean_eV": -1.69, "largest_move_of_a_slab_atom_Å": 0.19, "wavenumbers_cm-1": "18 72 81 97 110 118 120 138 169 188 208 221 232 256 267 290 321 393 462 527 553 613 614 628 647 804 955 1002 1021 1080 1092 1098 1124 1136 1160 1330 1355 1373 1393 1397 1402 1411 1419 1429 1440 1460 1468 1508 2872 2913 2918 2923 2949 2972 2985 2988 2998 3012 3023 3070", "structure_Å": "Al1 0.00 0.00 1.79; C2 0.15 -0.16 3.75; H3 -0.85 -0.20 4.22; H4 0.72 0.66 4.20; H5 0.66 -1.10 3.98; C6 -5.34 0.62 2.73; H7 -5.02 0.26 3.72; H8 -6.20 1.31 2.85; H9 -5.71 -0.26 2.16; N10 -4.25 1.23 1.97; C11 -3.28 1.84 2.64; C12 -3.46 2.20 4.10; H13 -4.52 2.18 4.39; H14 -3.08 3.21 4.28; H15 -2.91 1.51 4.76; N16 -2.13 2.17 2.01; C17 -1.15 2.93 2.80; H18 -0.19 2.94 2.26; H19 -0.95 2.46 3.78; H20 -1.46 3.97 2.95; Al(s) -1.81 1.41 0.14; Al(s) 1.73 -1.20 -0.11; Ir(s) -0.94 -1.12 -0.16; Ir(s) 0.81 1.30 -0.17; Ir(s) -4.43 1.32 -0.14"}}, "doubts": ["Some of these results are doubtful; see the notes after them."], "notes_on_the_results": {"doubts": ["On a rigid slab the saddle has no imaginary mode, so its lowest one is left out of the rates."]}, "run_times": ["a search for a fragment's poses with the learned potential PET-MAD (84 atoms): 804 s on 16 vCPUs (Intel Xeon).", "a search for a step's saddles with the learned potential PET-MAD (84 atoms): 924 s on 16 vCPUs (AMD EPYC).", "rev-vdW-DF2 search for a saddle and its ends in our DFT code, with the learned potential PET-MAD choosing the steps (84 atoms): 570 s on 16 vCPUs (Intel Xeon).", "rev-vdW-DF2 relaxation of a slab in our DFT code (64 atoms): 18 s on 16 vCPUs (AMD EPYC).", "rev-vdW-DF2 single point on a slab in our DFT code, with a search for lower electronic states, 3 runs (64 to 84 atoms): 13 to 262 s each on 16 vCPUs (AMD EPYC).", "r²SCAN+rVV10 single point on a slab in our DFT code, with a search for lower electronic states, 2 runs (64 to 84 atoms): 79 to 352 s each on 16 vCPUs (AMD EPYC, Intel Xeon).", "optB88-vdW single point on a slab in our DFT code, with a search for lower electronic states, 2 runs (64 to 84 atoms): 30 to 36 s each on 16 vCPUs (AMD EPYC).", "RPBE single point on a slab in our DFT code, with a search for lower electronic states, 2 runs (64 to 84 atoms): 19 to 55 s each on 16 vCPUs (AMD EPYC).", "searches for saddles and their ends with a learned potential, and not DFT (84 atoms): 21 s on one shared H100.", "rev-vdW-DF2 force constants of an adsorbate by finite differences in our DFT code, 4 runs (84 atoms): 339 to 1,620 s each on 16 vCPUs (AMD EPYC, Intel Xeon)."]}